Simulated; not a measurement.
{"formula": "MgInCr4Se8", "space_group": "F-43m", "property": "electric field gradients and quadrupole couplings", "method": {"name": "r²SCAN", "program": "dft", "known_error": "In our tests on 74 crystals, none a known magnet or with a U, 83 quadrupole couplings lay typically 10% from the measured ones, but small ones can be far off, and in four salts with nearly degenerate d orbitals Fe's Mössbauer splittings were mostly 1.6 to 3 times too large."}, "notes": ["The gradients are for atoms at rest. Vzz is the tensor's principal value of largest size. A coupling is the size of eQVzz/h, for the isotope's tabulated quadrupole moment Q (Stone, IAEA, INDC(NDS)-0833, 2021). A site's number counts its element's sites in the structure's order.", "Spin–orbit coupling is left out, which can move the gradients at and beside In. In our tests it moved some heavy elements' by next to nothing, and Bi's in Bi₂Se₃ by over half.", "The gradients are those of the magnetic state, whose order, uneven filling of the orbitals or slight distortion can give a site a gradient or an asymmetry that the structure's symmetry forbids. Where it makes a site's atoms differ, the largest is given. An NQR line leaves out the hyperfine field of that order, which would split it.", "The remaining notes are on the crystal's structure and ground state.", "Without a U, r²SCAN can turn an insulating sulfide or selenide with moments into a metal, as r²SCAN did GaV₄S₈ in our tests, though most such metals had no gap in HSE06 either.", "r²SCAN can give a metal moments that are too large, or that the real one lacks, and can choose the wrong order."], "caution": "Some of these results are doubtful; see the notes after them.", "structure": {"cell": {"a": 10.819}, "sites": [["Mg", "4a", 0, 0, 0], ["In", "4c", 0.25, 0.25, 0.25], ["Cr", "16e", 0.6277, 0.6277, 0.6277], ["Se", "16e", 0.3897, 0.3897, 0.3897], ["Se", "16e", 0.8633, 0.8633, 0.8633]], "relaxed_in": "r²SCAN", "starting_structure": "a guess, made by putting other elements into another crystal's structure, and relaxing or resizing it with learned potentials"}, "values": {"sites": {"Mg": {"Vzz_1e21_V_per_m2": 0.0}, "In": {"Vzz_1e21_V_per_m2": 0.0}, "Cr": {"Vzz_1e21_V_per_m2": -0.91, "asymmetry": 0.0, "Vzz_axis": "along ⟨111⟩", "isotope": "53Cr", "quadrupole_coupling_size_MHz": 3.32, "highest_NQR_line_MHz": 1.66}, "Se1": {"Vzz_1e21_V_per_m2": 15.5, "asymmetry": 0.0}, "Se2": {"Vzz_1e21_V_per_m2": 0.22, "asymmetry": 0.0}}}, "ground_state": {"method": "r²SCAN", "program": "dft", "energy_above_hull_meV_per_atom": 12, "magnetic_order": "ferromagnetic"}, "notes_on_the_results": {"notes": ["Among the atoms of Cr, Vzz lies along 4 different directions.", "By Löwdin's projections, Cr's d orbitals hold 4.70 electrons, and dxy + dx²−y² − (dxz + dyz)/2 − dz² is −0.02, with z along the axis of Vzz. These counts move charge from anions to cations, so they compare only between sites with like neighbours, and to about 0.03 electron. A positive imbalance makes Vzz more positive, but uneven p orbitals, which aren't counted, often outweigh it.", "At Se1 and Se2, a coarser mesh of k-points may change the gradient by up to a quarter, or by 0.04 × 10²¹ V/m² where it is small.", "The remaining notes are on the crystal's structure and ground state.", "The ground state's Fermi level lies about 0.8 eV above a gap of about 0.6 eV, with 1 electron between them for every 14 atoms."]}, "run_times": {"this_property": ["r²SCAN single point with electric field gradients, 2 runs (14 atoms, spin-polarised): 25 s (7×7×7 k-mesh) and 58 s (9×9×9 k-mesh) on 16 vCPUs (AMD EPYC).", "r²SCAN single point (14 atoms, 8×8×8 k-mesh, spin-polarised): 53 s on 16 vCPUs (AMD EPYC).", "Together these used 36 vCPU-minutes."]}}